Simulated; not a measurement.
{"formula": "GaCrSe3", "space_group": "Cmc2_1", "property": "refractive index and optical absorption", "method": {"name": "r²SCAN+rVV10 by independent particles, moved to HSE06's gap, without excitons, local fields, phonons or spin–orbit coupling", "program": "dft", "known_error": "We have no test on magnets, and in our tests on 54 other crystals with direct gaps over 1.2 eV, it missed the refractive index measured below the gap by 3% on average."}, "notes": ["In a magnet one shift for all transitions is crude, and those within an ion's own shell, which colour many such crystals, are missing. Its magnetic order, with its orbitals, has less symmetry than the given structure, and so adds to any difference between polarisations. Domains, or warmth, would average that part out. Local fields would lower the index and the absorption most for light polarised perpendicular to its layers. In our tests on four layered semiconductors, that index less the one within the layers was 0.2 to 0.6 too high, so a large birefringence may be half the real one, and a small one many times too small or of the wrong sign.", "HSE06 can open a false gap in a magnetic chalcogenide, pnictide or intermetallic compound of V, Cr, Fe, Co or Ni that is really a metal, or make a real gap far too wide: in one of our tests three times the measured one.", "The onsets share the error of HSE06's gap. In our tests on 44 magnetic insulators of 3d metals, HSE06 missed the measured gap, mostly an edge of absorption, by 0.7 eV on average, and was usually too wide.", "The remaining notes are on the crystal's structure and ground state.", "Without a U, the gap in r²SCAN+rVV10 of a compound with moments on an open d shell can be several times too narrow.", "r²SCAN+rVV10 can choose the wrong magnetic order, or give one to a crystal that really has none."], "caution": "Some of these results are doubtful; see the notes after them.", "values": {"refractive_index_at_long_wavelengths": 2.97, "electronic_permittivity": 8.83, "refractive_index_at_589_nm": 3.64, "refractive_index_at_589_nm_by_polarisation": {"along a": 3.62, "along b": 3.64, "along c": 3.66}, "birefringence_at_long_wavelengths": 0.235, "birefringence_at_589_nm": 0.045, "abbe_number": null, "onset_of_direct_absorption_at_1_per_μm_eV": 1.83, "onset_above_band_gap_eV": 0.29, "onset_of_direct_absorption_at_10_per_μm_eV": 2.24, "direct_absorption_at_589_nm_per_μm": 5.3, "efficiency_of_an_ideal_solar_cell_0.5_μm_thick_by_direct_absorption_percent": 21.5}, "structure": {"cell": {"a": 3.768, "b": 19.269, "c": 6.153}, "sites": [["Ga", "4a", 0, 0.1202, 0], ["Cr", "4a", 0, 0.3289, 0.0662], ["Se", "4a", 0, 0.1071, 0.3806], ["Se", "4a", 0, 0.2279, 0.7922], ["Se", "4a", 0, 0.4343, 0.3252]], "relaxed_in": "r²SCAN+rVV10", "starting_structure": "a calculated one from the Alexandria database"}, "ground_state": {"method": "r²SCAN+rVV10", "program": "dft", "energy_above_hull_meV_per_atom": 8, "magnetic_order": "antiferromagnetic"}, "notes_on_the_results": {"notes": ["Every transition is moved up by 0.47 eV, which makes the least direct gap 1.79 eV, as in HSE06. The band gap in HSE06 is 1.54 eV, and without phonons nothing is absorbed between the two.", "The transition across r²SCAN+rVV10's least direct gap is weak: its Kane energy 2|p|²/m is 0.21 eV, as a mean over polarisations (0.00 along a, 0.01 along b and 0.62 along c). The first transition at that point whose mean Kane energy is 1 eV or more lies 1.08 eV higher.", "Some polarisation reaches 1 per μm at 1.80 eV, and at 1.90 eV all of them do, a spread of 0.10 eV. By axis, it is first reached at 1.90 eV along a, 1.88 eV along b and 1.80 eV along c.", "Up to 9 eV, the mean ε₂, smoothed by 0.1 eV, has a peak of 10 at 3.7 eV.", "Light of 589 nm lies above the direct gap, so the index there is the real part of a complex one, which we haven't tested and which can change fast with the wavelength. The mean index doesn't rise from 656 nm to 486, where it is 3.57 and 3.55, so it has no Abbe number.", "Sunlight (AM1.5G) offers 27.5 mA/cm² above the band gap of 1.54 eV, of which a film 500 nm thick on a mirror, with no reflection at its front, absorbs 18.9 by direct transitions. With only the radiative loss of a perfect absorber with that gap, a film's efficiency would be 21.5%.", "The order of its spins splits polarisations that the given structure makes alike, so the spread of the onsets is unsure, and the birefringence may owe something to that order.", "The remaining notes are on the crystal's structure and ground state.", "The crystal lies 8 meV per atom above another structure of this formula, a measured one (COD 1540345) in space group Pnma.", "In its magnetic order, a distortion shifts atoms by up to 0.01 Å, which is averaged out in the structure that is given."]}, "run_times": {"this_property": ["HSE06 single point with band energies (20 atoms, 20 k-points, bands at 5 k-points, spin-polarised): 1.8 min on 16 vCPUs (AMD EPYC).", "PBEsol+U single point (20 atoms, 10 k-points, spin-polarised): 21 s on 4 vCPUs (AMD EPYC).", "HSE06 single point (20 atoms, 20 k-points, spin-polarised): 48 s on 16 vCPUs (AMD EPYC).", "r²SCAN+rVV10 single point with independent-particle optics (20 atoms, 80 k-points, 254 bands, k·p interpolation between the k-points, spin-polarised): 1.8 min on 16 vCPUs (AMD EPYC).", "r²SCAN+rVV10 single point with independent-particle optics (20 atoms, 80 k-points, 1 k-point for the optics, 49 empty bands, spin-polarised): 86 s on 16 vCPUs (AMD EPYC).", "Together these used 95 vCPU-minutes."]}}